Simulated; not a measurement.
{"material": "amorphous Hf₅₈Y₂₀Nb₁₆Zr₆ oxide", "nominal_atomic_percent": {"Hf": 19.46, "Nb": 5.37, "O": 66.44, "Y": 6.71, "Zr": 2.01}, "how_its_cells_were_made": "The learned potential PET-MAD-S 1.6 cooled 6 melts of about 99 atoms (starting temperature 3800 to 4500 K) at 84 to 99 K/ps, with its pressure corrected to DFT's, to 45% of their starting temperature, and then to 300 K in a few ps. VASP, in r²SCAN+rVV10 without spin, then relaxed each glass's atoms and volume at 0 K. Springs kept the hot anions from pairing. So fast a quench leaves more disorder than a real glass has, and the composition may really crystallise or unmix.", "cell": "Number 4 of 6. One cell's values scatter about the glass's.", "atoms_in_the_cell": {"Hf": 19, "Nb": 5, "O": 65, "Y": 7, "Zr": 2}, "structure": {"method": "A learned potential's quench, last relaxed in r²SCAN+rVV10 by our DFT code.", "cubic_cell_side_angstrom": 10.669, "positions_angstrom": {"Hf": [[0.81, 6.07, 10.09], [3.59, 7.6, 3.4], [8.96, 5.36, 1.7], [10.58, 0.11, 4.14], [8.34, 0.12, 9.35], [5.72, 1.26, 5.21], [2.87, 10.34, 6.03], [5.19, 1.67, 10.52], [0.27, 2.79, 2.42], [0.21, 2.07, 6.93], [3.75, 6.35, 8.31], [1.1, 7.73, 5.5], [9.8, 3.18, 9.89], [6.28, 4.83, 10.42], [5.55, 8.56, 5.48], [5.23, 9.56, 8.58], [2.39, 1.25, 9.28], [0.53, 7.67, 2.05], [8.43, 9.69, 6.36]], "Nb": [[6.17, 8.25, 0.71], [0.34, 10.61, 0.89], [0.57, 5.1, 7.25], [0.88, 9.0, 8.7], [5.63, 4.96, 3.61]], "O": [[2.4, 0.14, 0.44], [9.78, 3.72, 6.63], [6.0, 3.2, 9.31], [3.25, 8.22, 5.39], [5.14, 1.25, 1.84], [0.61, 2.11, 4.72], [7.04, 10.39, 7.81], [8.2, 4.02, 0.31], [10.46, 9.47, 2.46], [7.09, 5.53, 8.59], [2.81, 9.75, 8.8], [1.71, 10.01, 4.47], [7.22, 6.6, 0.43], [4.95, 7.89, 7.32], [9.19, 10.26, 0.44], [4.69, 7.81, 9.67], [2.05, 1.12, 7.15], [6.71, 2.3, 6.52], [1.21, 9.24, 6.88], [7.04, 9.09, 2.03], [3.64, 1.26, 4.79], [4.95, 9.89, 0.12], [9.41, 9.31, 8.2], [6.91, 1.92, 3.8], [3.75, 5.45, 3.31], [2.53, 8.85, 2.15], [2.17, 3.33, 2.67], [2.0, 6.46, 1.03], [9.11, 1.81, 8.58], [7.23, 4.76, 5.44], [7.15, 1.1, 10.64], [5.55, 6.86, 4.31], [9.33, 1.34, 3.06], [6.92, 10.21, 5.05], [1.59, 3.75, 6.48], [10.32, 6.27, 5.95], [1.58, 7.06, 3.7], [3.33, 2.61, 10.55], [7.09, 8.85, 9.7], [4.44, 0.87, 8.86], [0.5, 0.11, 9.39], [10.64, 7.24, 8.55], [4.81, 10.3, 6.51], [4.56, 4.92, 7.12], [2.22, 7.5, 9.3], [7.47, 7.91, 6.18], [4.37, 5.35, 10.0], [9.83, 6.81, 0.46], [4.61, 7.53, 1.54], [1.12, 0.85, 2.49], [4.64, 9.42, 3.76], [9.51, 0.79, 5.93], [9.89, 8.92, 5.1], [5.45, 4.33, 1.67], [5.01, 3.51, 4.63], [10.02, 4.97, 8.92], [0.17, 4.37, 0.83], [0.85, 8.76, 0.16], [9.58, 4.05, 3.21], [1.95, 5.08, 8.8], [7.37, 5.49, 2.96], [10.52, 1.86, 0.61], [2.01, 6.4, 6.74], [9.7, 6.77, 3.0], [0.87, 2.66, 8.83]], "Y": [[8.58, 2.86, 4.83], [3.35, 0.27, 2.65], [8.43, 6.53, 4.78], [7.38, 0.6, 2.12], [3.26, 4.53, 1.14], [2.79, 3.36, 4.73], [8.47, 7.16, 9.16]], "Zr": [[6.32, 4.16, 7.26], [3.14, 8.66, 0.15]]}}, "density": {"method": "The volume that VASP's r²SCAN+rVV10 gave after the learned potential's quench.", "known_error": "It was 4% from the measured density (root mean square) in 45 oxide glasses and dense films.", "g_per_cm3": 7.79}, "thermal_conductivity": {"method": "Calculated by the harmonic theory of Allen and Feldman, in r²SCAN+rVV10 without spin, by our plane-wave PAW DFT code. That relaxed the cell's atoms again at its volume, to 0.003 eV/Å, and found its force constants by perturbation theory, at 500 eV and Γ. They were interpolated to 4×4×4 wavevectors, with the long-ranged forces of the Born charges. A mode's diffusivity sums its couplings to the others by the heat flux, and we gave that sum's delta function a Gaussian's standard deviation of 1.2 meV, which is four spacings of the lower half of the modes. The modes have Bose–Einstein statistics, and the structure is frozen at every temperature. Anharmonicity, the long free paths of sound waves, any electrons' heat and a film's interfaces are left out.", "known_error": "It usually reads low, and it failed its check on films. For about 55 bulk oxide glasses at room temperature, it gave a median 0.8 of the measured value, and 0.65 to 1.1 for eight in ten. About a quarter of those were measured as diffusivities, which we multiplied by our own heat capacities. For 19 oxide and nitride films the median was 0.8 too, but that range was 0.5 to 1.6, and it predicted the changes between one laboratory's films no better than assuming none. In–Zn and In–Ga–Zn oxides read 0.45 to 0.75, and no oxide of Hf or Zr could be checked. Other temperatures are nearly unchecked, and the cold values can be much lower still, as Si₃N₄'s was at 100 K.", "at_300_k_w_per_m_k": 0.845, "along_x_y_and_z_at_300_k_w_per_m_k": [0.877, 0.795, 0.863], "by_temperature_w_per_m_k": {"100 K": 0.404, "150 K": 0.566, "200 K": 0.69, "250 K": 0.781, "300 K": 0.845, "400 K": 0.925, "500 K": 0.969, "600 K": 0.995}}, "dielectric_response": {"method": "Perturbation theory in r²SCAN+rVV10 by our DFT code, on a shifted 2×2×2 mesh, with the ions' part from the harmonic modes at Γ. One soft mode can dominate that part in a cell.", "known_error": "These weren't themselves checked against measurements. In 356 oxide cells both constants were a median 2% above those of a method in VASP, whose static constant erred by about 25% against measured oxides. That one was 1.6 to 1.8 times too high for five of nine films with much La or Zr, and only 0.4 to 0.6 of the four highest measured constants, those of Nb₂O₅, SrTa₂O₆, LaLuO₃ and a bismuth borate.", "electronic_dielectric_constant": 4.51, "static_dielectric_constant": 22.9, "mean_born_charges_e": {"Hf": 4.99, "Nb": 5.69, "O": -2.47, "Y": 4.02, "Zr": 4.67}}, "run_times": ["r²SCAN+rVV10 relaxation, perturbation theory with a field and Allen–Feldman sums in our DFT code (98 atoms): 711 s on 16 vCPUs (AMD EPYC)."]}